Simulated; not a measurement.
{"formula": "Ti5NbGa3", "space_group": "P6_3/mcm", "property": "magnetic moments under pressure", "method": {"name": "r²SCAN, from cells of slightly less and more volume with the shape and atoms relaxed, at 0 K", "program": "dft", "known_error": "In our tests of r²SCAN on three strongly magnetic metals, the net moment's fall with pressure was within 12% of the measured one in two of them, but three times too small in YFe₂, and in 29 crystals whose d ln m/d ln V was 1 or more, another meta-GGA found no magnetic order in half, and typically differed by a factor of two in the rest."}, "notes": ["The remaining notes are on the crystal's structure and ground state.", "r²SCAN can give a metal moments that are too large, or that the real one lacks, and can choose the wrong order."], "caution": "The crystal's structure or ground state is in some doubt; see the notes after the results.", "values": {"log_moment_slope_with_log_volume": 3.65, "hydrostatic_bulk_modulus_GPa": 131}, "structure": {"cell": {"a": 7.848, "c": 5.446}, "sites": [["Ti", "4d", "1/3", "2/3", 0], ["Ti", "6g", 0.3316, 0, 0.25], ["Nb", "2b", 0, 0, 0], ["Ga", "6g", 0.6643, 0, 0.25]], "relaxed_in": "r²SCAN", "starting_structure": "a calculated one from the Alexandria database"}, "ground_state": {"method": "r²SCAN", "program": "dft", "energy_above_hull_meV_per_atom": 0, "magnetic_order": "ferromagnetic"}, "notes_on_the_results": {"notes": ["With 2% less and more volume (steps of 0.02 in ln V), and the shape and atoms relaxed, in the same magnetic order, the pressure changes by +2.73 and −2.49 GPa, which is a bulk modulus of 131 GPa. Each 1% of volume changes a by 0.31% and c by 0.39%.", "The integral of the spin density's size, which is 0.29 μB per atom, changes by −6.82% when squeezed and by +7.77% when stretched, so d ln m/d ln V is 3.65. The net moment changes by +0.016 and −0.035 μB per formula unit.", "The remaining notes are on the crystal's structure and ground state.", "In its magnetic order, a distortion shifts atoms by up to 0.03 Å, which is averaged out in the structure that is given."]}, "run_times": {"this_property": ["r²SCAN relaxation in a fixed cell, 5 runs (18 atoms, 324 k-points, spin-polarised): from 32 s (2 steps) to 2.1 min (3 steps) on 16 vCPUs, summing to 5.9 min."]}}